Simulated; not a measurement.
{"material": "amorphous SiO₂/largely crystalline HfO₂ with an oxide layer of 75% Ga and 25% Eu", "family": "dipole layers between amorphous silica and largely crystalline hafnia", "design": {"dopant": "Eu", "codopant": "Ga", "share": 75}, "added_cations_1e14_per_cm2": {"Eu": 1.81, "Ga": 5.44}, "method": "Learned potentials made this structure. NEP89 quenched the two films, and PET-MAD relaxed them, and then, with every mass set to 25 u, melted the middle of the stack at 5000 K, held it at 3200 K for 4.5 ps, cooled it to 1400 K in 9 ps and then to 100 K, and relaxed it. r²SCAN in VASP at 420 eV (PAW, Γ point, dipole correction) then relaxed it for up to 12 steps, towards 0.12 eV/Å. Atoms tagged 0 stayed where the potentials put them, and those tagged 2 moved as one body. A threshold shift is the vacuum step of a blank, which is the same stack with a layer of HfO₂, less this stack's. The learned potential is poor for open 4f shells, so it melted Y in place of Eu, and only the DFT relaxation tells the two apart. There Eu is trivalent, with its 4f electrons held in the core, so their levels are left out of the gap. Our DFT code has no PAW file of Eu, Gd or Yb with 4f in the core, so VASP calculated these cells. The undoped ones are our DFT code's.", "check_against_measurements": "This method missed its check: for six elements, differences between mean shifts were 0.32 V off, where 0.25 was allowed and predicting no change gives 0.44. That supports a large change's direction, and not its size. The other quantities are unchecked. No measured shift was compared for Eu. No measured shift was compared for Ga.", "limits": "There is no silicon channel, gate metal or fixed charge, and the layer was put at the interface by hand. The potentials have no explicit long-range electrostatics. PET-MAD's energies favour large dipoles more than r²SCAN's do, so it probably exaggerates differences between layers. The slab's free faces can set its gap. The melt's height is fixed by an assumed volume for each oxide, which the added thickness mostly repeats.", "note": "This is one small glass. Its step scatters from glass to glass by 0.6 to 1.2 V, depending on the layer, so only the mean of many is a prediction. A state's shares are of its weight inside VASP's PAW spheres, and another division would give other shares.", "zero_of_the_shifts": "The blank only adds HfO₂ to HfO₂, which should shift nothing, yet its vacuum step lies 0.26 ± 0.05 V from that of the stack with no layer, for an unknown cause. So the zero of these shifts is unsure by about that much, and those from the blank were mostly more negative than the measured ones. This layer's mean shift is negative from the blank and positive from the stack with no layer, so the calculation doesn't show which way it moves a threshold.", "threshold_shift_of_all_cells_V": {"mean": -0.096, "standard_error": 0.076, "cells": 128, "mean_from_the_stack_with_no_layer": 0.169}, "r2SCAN": {"vacuum_step_hafnia_less_silica_eV": -2.77, "slab_gap_eV": 3.384, "highest_filled_state_shares": {"O": 0.98, "Si": 0.02, "Hf": 0.0, "Eu": 0.0, "Ga": 0.0}, "lowest_empty_state_shares": {"O": 0.19, "Si": 0.0, "Hf": 0.72, "Eu": 0.01, "Ga": 0.08}, "threshold_shift_V": 1.27, "largest_force_left_eV_per_angstrom": 0.316, "dopants": {"Eu": {"effective_coordination_number": 4.73, "oxygen_bond_angstrom": 2.299, "share_of_its_oxygens_on_Si": 0.36, "share_of_its_oxygens_on_Hf": 0.45}, "Ga": {"effective_coordination_number": 4.19, "oxygen_bond_angstrom": 1.903, "share_of_its_oxygens_on_Si": 0.32, "share_of_its_oxygens_on_Hf": 0.59}}, "Si_O_Si_bridges": 45, "oxygens_on_one_Si": 7, "O_O_bonds": 0}, "structure_from_the_learned_potentials": {"cell_angstrom": [10.5, 10.5, 29.0], "elements": "O Si O O O O Si O O O Si O O O Si O O Si O Si O Si O O O Si O Si Si O Si Si O O O O Si O O O O O Si O O O O O Si Si Si Si O O O O O O O O Si O O Si Si Si O O Si O Si O O Hf O Hf Hf Hf Hf O Hf O Hf Hf O O Hf O Hf O Hf O Hf O O Hf O O O Hf O Hf O O O O O O O O O O Hf O O O O O O O O O O O Hf Hf Hf O Hf O O Hf O O O O Hf O Hf O Hf O O O Eu Ga O O O Eu O O O Ga Ga Ga O O O O Ga O O Ga", "tags": "01010000100110100100010101110100001000111101111011010101101111101001001111221122122112121211222211111221222112212122211112221221111212111222212111111111111111111111", "positions_angstrom": [[2.121, 7.28, 5.381], [6.163, 9.112, 10.087], [10.264, 1.556, 8.116], [5.032, 10.147, 10.684], [2.691, 8.242, 7.871], [8.355, 8.876, 6.936], [4.831, 10.38, 6.265], [0.05, 10.174, 6.155], [6.891, 1.127, 12.378], [6.27, 8.581, 8.504], [0.687, 0.964, 6.892], [2.935, 9.004, 11.689], [2.717, 1.145, 12.107], [10.127, 7.461, 5.752], [1.795, 7.84, 11.682], [0.096, 8.623, 8.168], [5.405, 4.219, 6.531], [6.148, 4.876, 10.021], [1.073, 3.748, 7.721], [0.381, 2.865, 8.875], [3.674, 9.359, 5.686], [9.779, 3.342, 13.35], [3.021, 3.514, 5.858], [6.84, 6.159, 13.092], [0.8, 4.905, 5.397], [8.496, 3.132, 10.596], [9.619, 3.672, 9.546], [5.648, 1.544, 13.294], [0.868, 6.426, 5.965], [6.989, 3.453, 9.981], [1.425, 3.586, 6.146], [3.498, 0.993, 8.488], [4.831, 1.484, 5.791], [4.603, 10.494, 7.857], [7.556, 9.882, 10.374], [6.742, 6.724, 6.774], [9.913, 8.779, 6.706], [4.023, 2.496, 8.089], [2.945, 0.49, 9.856], [2.688, 3.828, 11.875], [8.892, 10.062, 12.683], [10.048, 4.772, 14.041], [6.857, 8.356, 7.018], [4.997, 4.876, 11.144], [0.571, 2.619, 12.668], [1.363, 2.505, 10.111], [7.372, 5.849, 10.445], [1.055, 6.288, 7.584], [4.179, 4.188, 12.343], [7.212, 6.854, 11.706], [1.317, 7.613, 8.474], [9.469, 8.548, 12.839], [0.813, 2.128, 5.743], [8.653, 7.567, 11.876], [2.126, 0.716, 7.635], [4.783, 0.172, 13.519], [9.302, 2.29, 14.512], [6.137, 9.443, 6.022], [8.809, 1.535, 10.724], [1.491, 7.414, 10.101], [3.5, 10.438, 11.257], [9.598, 4.849, 18.025], [4.173, 5.108, 13.688], [5.452, 5.758, 7.144], [8.039, 0.382, 11.543], [3.242, 7.932, 6.353], [4.287, 6.706, 6.538], [6.075, 7.89, 11.155], [4.372, 2.923, 6.546], [5.309, 5.519, 8.751], [1.836, 2.471, 11.673], [8.698, 3.641, 12.143], [2.556, 4.604, 18.012], [6.102, 3.272, 19.438], [2.621, 3.389, 21.598], [4.372, 4.803, 22.084], [4.35, 5.86, 17.975], [9.587, 3.324, 19.436], [4.371, 10.05, 22.097], [6.126, 5.915, 21.803], [6.215, 8.249, 19.446], [9.62, 3.386, 21.602], [0.871, 4.801, 22.084], [2.655, 8.379, 19.529], [4.405, 2.047, 19.647], [2.621, 0.663, 21.801], [9.737, 8.378, 19.514], [4.37, 8.677, 23.569], [0.84, 0.605, 18.286], [7.868, 3.428, 23.556], [1.464, 8.495, 16.369], [4.404, 4.553, 19.85], [9.622, 2.135, 23.186], [2.621, 8.637, 21.614], [4.368, 3.431, 23.554], [0.872, 10.049, 22.097], [6.406, 9.614, 18.01], [7.847, 9.693, 20.046], [7.927, 0.273, 16.214], [0.913, 5.859, 18.28], [0.921, 7.184, 19.851], [7.873, 4.801, 22.087], [0.871, 6.235, 23.614], [7.9, 2.082, 19.705], [4.372, 0.992, 23.614], [6.119, 3.391, 21.6], [6.119, 8.638, 21.614], [9.627, 1.86, 17.666], [7.808, 4.577, 19.885], [0.872, 0.991, 23.616], [0.874, 3.43, 23.554], [10.424, 7.635, 17.561], [2.622, 7.382, 23.193], [6.146, 4.536, 17.802], [7.877, 6.235, 23.617], [9.621, 0.658, 21.806], [6.124, 0.664, 21.803], [0.962, 9.802, 19.934], [0.845, 4.557, 19.934], [4.034, 6.007, 15.991], [2.474, 9.672, 17.866], [9.623, 5.913, 21.799], [9.62, 8.635, 21.612], [4.372, 6.236, 23.613], [4.26, 0.551, 18.235], [7.87, 10.049, 22.099], [6.122, 2.139, 23.184], [8.085, 7.246, 19.163], [2.63, 3.189, 19.47], [6.128, 1.706, 17.852], [0.774, 2.092, 19.659], [2.622, 2.14, 23.183], [9.559, 9.908, 18.246], [2.62, 5.915, 21.798], [6.12, 7.03, 17.7], [1.111, 6.568, 15.523], [7.902, 0.526, 18.471], [7.872, 0.99, 23.619], [9.623, 7.381, 23.193], [0.872, 8.676, 23.569], [6.123, 7.384, 23.195], [4.328, 9.776, 19.838], [7.867, 8.675, 23.57], [4.383, 7.245, 19.57], [7.587, 8.41, 16.276], [2.823, 6.399, 14.439], [2.964, 8.424, 15.003], [0.536, 10.438, 16.177], [2.239, 6.676, 12.696], [5.973, 5.819, 14.925], [0.489, 8.554, 12.349], [4.711, 0.137, 16.247], [8.152, 6.202, 16.106], [9.776, 6.241, 15.005], [9.609, 1.135, 15.813], [4.542, 9.39, 14.814], [2.519, 7.19, 17.806], [9.331, 8.036, 14.431], [6.154, 2.255, 14.684], [4.889, 2.756, 12.585], [7.776, 5.663, 18.043], [5.936, 8.178, 15.017], [2.598, 1.699, 17.961], [6.256, 1.169, 16.055]]}, "structure_after_r2SCAN": {"cell_angstrom": [10.5, 10.5, 29.0], "elements": "O Si O O O O Si O O O Si O O O Si O O Si O Si O Si O O O Si O Si Si O Si Si O O O O Si O O O O O Si O O O O O Si Si Si Si O O O O O O O O Si O O Si Si Si O O Si O Si O O Hf O Hf Hf Hf Hf O Hf O Hf Hf O O Hf O Hf O Hf O Hf O O Hf O O O Hf O Hf O O O O O O O O O O Hf O O O O O O O O O O O Hf Hf Hf O Hf O O Hf O O O O Hf O Hf O Hf O O O Eu Ga O O O Eu O O O Ga Ga Ga O O O O Ga O O Ga", "tags": "01010000100110100100010101110100001000111101111011010101101111101001001111221122122112121211222211111221222112212122211112221221111212111222212111111111111111111111", "positions_angstrom": [[2.121, 7.28, 5.381], [6.235, 9.095, 10.071], [10.264, 1.556, 8.116], [5.148, 10.149, 10.613], [2.691, 8.242, 7.871], [8.355, 8.876, 6.936], [4.831, 10.38, 6.265], [0.05, 10.174, 6.155], [7.093, 0.935, 12.441], [6.27, 8.581, 8.504], [0.687, 0.964, 6.892], [3.086, 9.016, 11.587], [2.463, 1.016, 12.182], [10.127, 7.461, 5.752], [2.039, 7.788, 11.571], [0.096, 8.623, 8.168], [5.405, 4.219, 6.531], [6.169, 4.916, 9.981], [1.073, 3.748, 7.721], [0.381, 2.865, 8.875], [3.674, 9.359, 5.686], [9.728, 3.504, 13.156], [3.021, 3.514, 5.858], [6.897, 6.053, 13.068], [0.8, 4.905, 5.397], [8.461, 3.177, 10.458], [9.618, 3.73, 9.478], [5.69, 1.564, 12.831], [0.868, 6.426, 5.965], [6.952, 3.472, 9.874], [1.425, 3.586, 6.146], [3.498, 0.993, 8.488], [4.831, 1.484, 5.791], [4.603, 10.494, 7.857], [7.692, 9.799, 10.321], [6.742, 6.724, 6.774], [9.913, 8.779, 6.706], [4.023, 2.496, 8.089], [3.174, 0.756, 9.987], [2.647, 3.685, 11.65], [9.236, 10.093, 12.478], [10.141, 4.959, 13.676], [6.857, 8.356, 7.018], [5.002, 4.982, 11.1], [0.481, 2.639, 12.638], [1.216, 2.353, 10.118], [7.42, 5.848, 10.43], [1.055, 6.288, 7.584], [4.14, 4.031, 12.051], [7.268, 6.834, 11.718], [1.317, 7.613, 8.474], [9.694, 8.546, 12.716], [0.813, 2.128, 5.743], [8.713, 7.553, 11.938], [2.126, 0.716, 7.635], [4.649, 0.276, 12.935], [9.115, 2.619, 14.394], [6.137, 9.443, 6.022], [8.782, 1.586, 10.615], [1.574, 7.364, 10.063], [3.651, 10.519, 11.365], [9.868, 4.918, 17.504], [4.164, 4.618, 13.566], [5.452, 5.758, 7.144], [8.212, 0.329, 11.423], [3.242, 7.932, 6.353], [4.287, 6.706, 6.538], [6.164, 7.892, 11.173], [4.372, 2.923, 6.546], [5.309, 5.519, 8.751], [1.727, 2.347, 11.639], [8.592, 3.708, 12.004], [2.803, 4.684, 17.469], [6.29, 3.337, 18.866], [2.825, 3.478, 21.02], [4.575, 4.893, 21.506], [4.543, 5.995, 17.544], [9.809, 3.394, 18.864], [4.575, 10.14, 21.52], [6.329, 6.005, 21.226], [6.399, 8.37, 18.931], [9.824, 3.475, 21.024], [1.075, 4.89, 21.506], [2.832, 8.483, 18.971], [4.6, 2.156, 19.079], [2.825, 0.753, 21.224], [9.941, 8.455, 18.955], [4.574, 8.766, 22.991], [1.02, 0.701, 17.755], [8.071, 3.517, 22.979], [1.52, 8.606, 15.832], [4.628, 4.662, 19.311], [9.826, 2.224, 22.608], [2.824, 8.726, 21.036], [4.572, 3.521, 22.977], [1.076, 10.138, 21.52], [6.522, 9.731, 17.493], [8.021, 9.805, 19.492], [8.081, 0.35, 15.715], [1.164, 5.946, 17.704], [1.131, 7.28, 19.296], [8.077, 4.89, 21.51], [1.075, 6.324, 23.037], [8.079, 2.192, 19.136], [4.576, 1.082, 23.036], [6.322, 3.48, 21.022], [6.323, 8.728, 21.036], [9.809, 1.95, 17.198], [7.991, 4.678, 19.302], [1.076, 1.08, 23.038], [1.078, 3.519, 22.977], [10.596, 7.695, 17.081], [2.825, 7.471, 22.615], [6.293, 4.563, 17.21], [8.081, 6.324, 23.04], [9.825, 0.747, 21.228], [6.327, 0.753, 21.226], [1.155, 9.902, 19.393], [1.085, 4.637, 19.376], [4.43, 6.076, 15.525], [2.569, 9.746, 17.297], [9.826, 6.003, 21.222], [9.823, 8.724, 21.035], [4.575, 6.326, 23.035], [4.439, 0.656, 17.687], [8.074, 10.138, 21.522], [6.326, 2.228, 22.607], [8.284, 7.356, 18.715], [2.814, 3.275, 18.908], [6.303, 1.794, 17.3], [0.977, 2.189, 19.124], [2.826, 2.229, 22.606], [9.75, 10.007, 17.727], [2.824, 6.005, 21.221], [6.308, 7.098, 17.31], [1.352, 6.467, 15.3], [8.08, 0.607, 17.93], [8.076, 1.079, 23.041], [9.827, 7.471, 22.615], [1.075, 8.766, 22.991], [6.327, 7.474, 22.617], [4.478, 9.9, 19.284], [8.07, 8.765, 22.993], [4.566, 7.38, 19.105], [7.593, 8.399, 15.711], [3.095, 6.254, 14.197], [3.033, 8.475, 14.614], [0.694, 10.593, 15.654], [2.633, 6.585, 12.468], [6.17, 4.883, 14.658], [0.713, 8.369, 12.312], [4.8, 0.285, 15.694], [8.294, 6.164, 15.749], [9.968, 6.286, 14.837], [9.744, 1.235, 15.333], [4.539, 9.481, 14.313], [2.778, 7.271, 17.304], [9.664, 8.156, 14.352], [6.006, 2.399, 14.238], [4.981, 2.618, 11.9], [7.99, 5.757, 17.606], [6.09, 8.602, 14.331], [2.775, 1.782, 17.44], [6.433, 1.189, 15.515]]}, "run_times": ["melt and quench of 2 cells with the learned potential PET-MAD, 64 runs (164 atoms): 3,142 to 5,667 s each on 4 vCPUs (AMD EPYC).", "r²SCAN relaxation in VASP, 128 runs (164 atoms): 1,102 to 7,473 s each on 16 vCPUs (AMD EPYC, Intel Xeon).", "HSE06 single point in VASP, 4 runs (164 atoms): 1,458 to 1,995 s each on 16 vCPUs (AMD EPYC, Intel Xeon)."]}